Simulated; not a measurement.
{"formula": "Sr2SeS", "space_group": "P4/nmm", "property": "spin–orbit splittings at the band edges", "method": {"name": "r²SCAN with spin–orbit coupling", "program": "dft", "known_error": "In our tests on 11 semiconductors with no atom heavier than tellurium, r²SCAN's split-off energies were typically 5% under the measured ones (in Carrier and Wei, arXiv:cond-mat/0403409), while its gaps are usually too narrow, and its spin splittings have had only one test against measurement (Sakano et al., arXiv:1205.3005)."}, "notes": ["The bands, and so the gap, were made self-consistent with spin–orbit coupling, with no atom moved.", "The crystal has an inversion, which with time reversal keeps every level twofold, so no band's spins are split.", "The remaining notes are on the crystal's structure and ground state.", "The gap in r²SCAN+rVV10 is typically 20 to 30% too narrow, by our tests."], "caution": "Some of these results are doubtful; see the notes after them.", "structure": {"origin_choice": 2, "cell": {"a": 4.339, "c": 12.253}, "sites": [["Sr", "2c", 0.25, 0.25, 0.1206], ["Sr", "2c", 0.25, 0.25, 0.6299], ["Se", "2c", 0.25, 0.25, 0.3735], ["S", "2c", 0.25, 0.25, 0.8769]], "relaxed_in": "r²SCAN+rVV10", "starting_structure": "a calculated one from the Open Quantum Materials Database"}, "values": {"r²SCAN_gap_without_the_coupling_eV": 2.68, "r²SCAN_gap_with_the_coupling_eV": 2.56, "valence_top_at": "Γ", "conduction_bottom_at": "Γ", "valence_spin_splitting_meV": 0, "valence_spin_splitting_coefficient_α_eV_Å": 0, "conduction_spin_splitting_meV": 0, "conduction_spin_splitting_coefficient_α_eV_Å": 0}, "ground_state": {"method": "r²SCAN+rVV10", "program": "dft", "energy_above_hull_meV_per_atom": 9, "magnetic_order": "none"}, "notes_on_the_results": {"notes": ["Without the coupling, the valence edge at Γ has three levels within 78 meV. With it, the second pair of levels there lies 78 meV lower than the first, and the third 356 meV lower. The closest fit to one threefold level has a split-off energy of 310 meV. That doesn't count as a value, since without the coupling another level lies only 283 meV beyond them, and may be among those pairs.", "Without the coupling, the conduction edge isn't a threefold level that lies clear of the other bands, so it gets no split-off energy."]}, "run_times": {"this_property": ["r²SCAN single point, 2 runs (8 atoms): 8 s (36 k-points) and 10 s (243 k-points) on 4 vCPUs (AMD EPYC).", "r²SCAN single point with band energies, 3 runs (8 atoms, 36 k-points): from 6 s (bands at 5 k-points) to 11 s (bands at 40 k-points) on 4 vCPUs (AMD EPYC), summing to 24 s.", "r²SCAN+SOC single point with band energies (8 atoms, 36 k-points, with a search for the band edges over many further k-points): 9 s on 16 vCPUs (AMD EPYC).", "Together these used 5.2 vCPU-minutes."]}}